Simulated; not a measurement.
{"step": "CH3CH2I* → C2H5* + I*", "covered_by": "(MeCp)*, 3 in the cell, or 1.9 a nm²", "abbreviations": {"MeCp": "methylcyclopentadienyl, C6H7"}, "face": "Ir(111)", "about": "Part of a network of reactions for the thermal atomic layer deposition of Ir on itself. The slab was cut from the crystal at rev-vdW-DF2's lattice (a = 3.859 Å), and is 11.1 Å thick, with its lowest 67% of atoms held. In rev-vdW-DF2's tests of this slab with Cl, CO and an adatom, a finer k-mesh than the energies' moved an energy of adsorption by up to 0.02 eV (1.0%), a wider cell (where the site was the same) by 0.05 eV (2.3%), and more held layers by 0.06 eV (2.9%), where the percentages are of those energies' mean size.", "method": "Plane-wave PAW DFT in our DFT code. rev-vdW-DF2 made the structures and vibrations, from starts that learned potentials proposed, and r²SCAN+rVV10, optB88-vdW and RPBE are single points on those structures. optB88-vdW is close kin to rev-vdW-DF2, so their agreement shows little. RPBE has no dispersion, so it binds large fragments too weakly, to the slab and to each other. A star marks what is adsorbed. Energies are electronic, with no zero-point energy unless they say so. PET-MAD ran with D3 dispersion. The slab is Ir150, with its lowest 100 atoms held, in a cell of 1.61 nm² by 30 Å, with a dipole correction. Its k-mesh is 2×2 shifted for structures and 3×3 shifted for energies, which are extrapolated from a Gaussian smearing of 0.2 eV. Each energy had a search for lower electronic states. rev-vdW-DF2's also tested for a magnet, and the other methods have spin only where it found one. In a bond or a structure the slab's atoms are marked (s) and the layer's (l), and z is from the slab's highest atom under the layer alone. Atoms count as bonded within 1.22 times the sum of their covalent radii plus 0.1 Å, and hollows of different stacking aren't told apart. Wavenumbers are with the slab held still, so by the reduced mass the stretch of a bond to one of its atoms is too low, by up to about half where that atom is much the lighter. The layer is held still too, so the stretch of a heavy atom's bond to one of its light atoms can be several times too low. The layer's copies are spectators, and whatever the equation names is added to them. Every structure has that same count, which stay whole on the slab but are arranged anew, and its energy is taken against the layer alone, as its own search arranged it, which needn't be the lowest way. What is added can squeeze the spectators into the rest of a small cell, which can cost more than on a wide face at this coverage. Only a metal atom that is added, bare or in a complex, may bond to spectators, and not if one of its ligands is their like. Any other bond to one counts as another species, and so as another step. Whether such a layer would form, or last at a process's temperature, isn't tested here. Each reactant and product is at its lowest found, in a cell of its own with the whole layer.", "the_layer_alone_in_rev-vdW-DF2": {"copies_by_their_bonds": {"C to 1 Ir (×5)": 3}}, "search": "The learned potential PET-MAD began 18 scans and 40 guesses with the bonds half made, tried tops in 112 further arrangements of the spectators, and refined the lowest. DFT tried 3 of its lowest paths, and a lower one may exist. Moves between sites, of the spectators too, are taken to be faster than the step.", "known_errors": ["Against 15 barriers of small molecules on Ru, Rh, Ir and NiAl, derived from measurements (three are those of functionals that match molecular beams, one of them RPBE), the mean absolute error was 0.41 eV (46% of the mean size) in rev-vdW-DF2, 0.50 (55%) in r²SCAN+rVV10, 0.35 (39%) in optB88-vdW and 0.16 (18%) in RPBE. On average rev-vdW-DF2 put the 7 from the gas 0.56 eV (77%) too low, the 5 splittings on the surface 0.29 eV (31%) too low and the 3 recombinations 0.28 eV (22%) too high. In rev-vdW-DF2, 29 differences between them of over 0.2 eV (0.87 on average) were 58% off, and 86% had the right sign. So rev-vdW-DF2 missed our pass mark (0.2 eV and 25%, with differences under 50% off and 85% right in sign). RPBE met it. Trends between faces are barely tested. No measured case had a halogen, a precursor or a large ligand, or was on Mo or a silicide.", "That check is of clean faces. Among spectators only two values were checked, water's binding among O on Ru and CO's barrier to burning among O on Rh (with 0.44 of a layer, against the measured 0.5), and the mean absolute error was 0.18 eV (20% of the mean size) in rev-vdW-DF2, 0.33 (37%) in r²SCAN+rVV10, 0.18 (21%) in optB88-vdW and 0.27 (30%) in RPBE. These are too few for a pass.", "A lower arrangement may exist. A fragment that is no step's reactant has seldom had such a start.", "Of 161 random states and tops on covered faces, a search twice as long from another seed found one lower by over 0.1 eV for 29 (18%), by 1.12 eV at most, and only a higher one for 25. It found one for 1 of the 2 that had none.", "In 14 random cases with no spin in the narrower cells, VASP's r²SCAN+rVV10 gave the saddles' heights over their two ends within 0.008 eV of this program's on average (1.0% of their mean size), and 0.04 eV at worst."], "outcome": "The top is a saddle that was converged on DFT's forces, with a negative curvature along its mode. DFT relaxations from its two sides gave the structures before and after it. Those could stop at 0.05 eV/Å, so either may be a shelf and no true minimum.", "top_above_the_reactants_eV": {"covered": {"rev-vdW-DF2": 0.4, "r²SCAN+rVV10": 0.4, "optB88-vdW": 0.48, "RPBE": 0.61, "range": "0.21 eV, 44% of their mean size (0.08 eV without RPBE)"}, "clean": {"rev-vdW-DF2": 0.21, "r²SCAN+rVV10": 0.22, "optB88-vdW": 0.23, "RPBE": 0.28}}, "top_above_the_free_molecule_eV": {"covered": {"rev-vdW-DF2": -0.56, "r²SCAN+rVV10": -0.75, "optB88-vdW": -0.58, "RPBE": 0.85, "range": "1.60 eV, 234% of their mean size (0.19 eV without RPBE)", "signs": "differ, but only by RPBE's"}, "clean": {"rev-vdW-DF2": -0.96, "r²SCAN+rVV10": -1.19, "optB88-vdW": -0.9, "RPBE": 0.13}}, "top_above_the_products_eV": {"covered": {"rev-vdW-DF2": 1.61, "r²SCAN+rVV10": 1.8, "optB88-vdW": 1.66, "RPBE": 1.55, "range": "0.25 eV, 15% of their mean size (0.19 eV without RPBE)"}, "clean": {"rev-vdW-DF2": 1.49, "r²SCAN+rVV10": 1.67, "optB88-vdW": 1.49, "RPBE": 1.35}}, "reaction_energy_eV": {"covered": {"rev-vdW-DF2": -1.2, "r²SCAN+rVV10": -1.4, "optB88-vdW": -1.18, "RPBE": -0.94, "range": "0.46 eV, 39% of their mean size (0.22 eV without RPBE)", "signs": "agree"}, "clean": {"rev-vdW-DF2": -1.28, "r²SCAN+rVV10": -1.45, "optB88-vdW": -1.26, "RPBE": -1.07}}, "rise_of_the_top_from_the_clean_face_eV": {"rev-vdW-DF2": 0.41, "r²SCAN+rVV10": 0.44, "optB88-vdW": 0.32, "RPBE": 0.72, "range": "0.40 eV, 85% of their mean size (0.12 eV without RPBE)", "signs": "agree"}, "rates": {"about": "By transition-state theory, at kT/h over the highest in free energy of the top and the two sides, with no tunnelling, diffusion or count of equivalent paths. Where two fragments meet, a constant is per site, and is to be multiplied by both coverages. The adsorbate's atoms vibrate harmonically on a rigid slab, with imaginary modes and those under 50 cm⁻¹ raised to that, which understates the entropy of what is loosely bound. They leave out the layer's own vibrations and the entropy of its arrangements.", "°C": [200, 300, 400], "forward": {"rev-vdW-DF2_zero_point_change_to_the_top_eV": -0.15, "rev-vdW-DF2_prefactor_over_the_top_at_300_°C_per_s": "3.6e+12", "log10_rate_constant_per_s": {"rev-vdW-DF2": [9.7, 10.3, 10.7], "r²SCAN+rVV10": [9.8, 10.4, 10.7], "optB88-vdW": [9.0, 9.7, 10.1], "RPBE": [7.5, 8.5, 9.1], "range": [2.3, 1.9, 1.6], "range_without_RPBE": [0.8, 0.7, 0.6]}}, "backward": {"rev-vdW-DF2_zero_point_change_to_the_top_eV": -0.12, "rev-vdW-DF2_prefactor_over_the_top_at_300_°C_per_s": "6.4e+12", "log10_rate_constant_per_s": {"rev-vdW-DF2": [-3.1, -0.2, 1.7], "r²SCAN+rVV10": [-5.1, -1.9, 0.3], "optB88-vdW": [-3.6, -0.7, 1.4], "RPBE": [-2.5, 0.2, 2.1], "range": [2.6, 2.1, 1.8], "range_without_RPBE": [2.0, 1.7, 1.4]}}, "from_the_gas": {"about": "Of an ideal gas that is trapped at every collision, and then either leaves or takes this step, on 15 sites a nm². It assumes a free way to where the path begins, which may be a ready hole in the layer, so the real chance may be orders of magnitude lower.", "collisions_per_site_and_s_at_10_Pa": [6500.0, 5900.0, 5400.0], "log10_chance_per_collision_if_the_way_in_is_free": {"rev-vdW-DF2": [0.0, 0.0, 0.0], "r²SCAN+rVV10": [0.0, 0.0, 0.0], "optB88-vdW": [0.0, 0.0, 0.0], "RPBE": [-12.0, -10.5, -9.4], "range": [12.0, 10.5, 9.4], "range_without_RPBE": [0.0, 0.0, 0.0]}}}, "in_rev-vdW-DF2": {"apart": {"CH3CH2I*": "I to 1 Ir", "C2H5*": "C to 1 Ir", "I*": "I to 3 Ir"}, "along_the_path": {"before": {"eV_against_the_top_on_the_structures_mesh": -0.3, "parting_C5–I8_Å": 2.28, "bonded": "I to 3 Ir"}, "top": {"eV_against_the_top_on_the_structures_mesh": 0.0, "parting_C5–I8_Å": 2.84, "bonded": "I to 3 Ir"}, "after": {"eV_against_the_top_on_the_structures_mesh": -0.9, "parting_C5–I8_Å": 4.97, "bonded": "H to 1 Ir; I to 3 Ir"}}, "at_the_top": {"bonds_to_the_slab_Å": {"I8–Ir(s)": [2.69, 2.75, 3.0]}, "own_bonds_Å": {"C1–H2": 1.1, "C1–H3": 1.23, "C1–H4": 1.1, "C1–C5": 1.43, "C5–H6": 1.09, "C5–H7": 1.09}, "bader_charge_e": 0.05, "bader_charges_e": {"C1": -0.02, "H2": 0.01, "H3": 0.04, "H4": 0.03, "C5": -0.09, "H6": 0.04, "H7": 0.02, "I8": 0.02}, "work_function_eV": {"the_layer_alone": 4.01, "with_it": 3.77}, "wavenumbers_cm-1": "155i 46 57 68 107 114 176 284 354 590 677 838 899 955 1137 1164 1293 1397 1442 1638 2967 3040 3055 3148", "to_the_nearest_spectators_Å": ["H2–H(l) 2.20", "I8–H(l) 3.15", "I8–H(l) 3.35"], "structure_Å": "C1 0.00 0.00 2.98; H2 1.00 0.24 3.36; H3 0.11 0.27 1.79; H4 -0.16 -1.08 2.89; C5 -1.07 0.69 3.63; H6 -2.07 0.25 3.66; H7 -0.87 1.47 4.36; I8 -2.13 2.84 2.12; Ir(s) -3.58 2.37 -0.17; Ir(s) -0.80 2.37 -0.18; Ir(s) -2.18 4.75 -0.20; H(l) 3.00 -0.17 2.55; H(l) -0.50 5.51 2.49; H(l) -3.60 5.83 2.50"}}, "notes": ["Some of the clean face's values are from a cell of another width.", "Past the top further bonds part, to give C2H4* + H* + I*, so the path doesn't end at the equation's products.", "In RPBE the reactant lies above the free molecule at this structure, so barriers and rates from that state mean little there."], "doubts": ["The barrier to getting through the layer from the gas has no estimate here, and may be what limits this step."], "run_times": ["a search for a fragment's layers with the learned potential PET-MAD (241 atoms): 2,875 s on 16 vCPUs (AMD EPYC).", "anneals by molecular dynamics, and relaxations with a learned potential, and not DFT (189 atoms): 151 s on one shared H100.", "relaxations with a learned potential, and not DFT (189 atoms): 2 s on one shared H100.", "rev-vdW-DF2 relaxation of a slab in our DFT code, 4 runs (189 atoms): 233 to 504 s each on 16 vCPUs (AMD EPYC).", "a run of our DFT code that needed more memory, 2 runs (189 to 197 atoms): 253 to 296 s each on 16 vCPUs (AMD EPYC).", "rev-vdW-DF2 single point on a slab in our DFT code, with a search for lower electronic states, 2 runs (189 to 197 atoms): 839 to 926 s each on 32 vCPUs (AMD EPYC).", "a search for a fragment's poses with the learned potential PET-MAD (158 atoms): 838 s on 16 vCPUs (AMD EPYC).", "a search for a step's saddles with the learned potential PET-MAD, 2 runs (158 to 197 atoms): 3,293 to 4,963 s each on 16 vCPUs (AMD EPYC, Intel Xeon).", "a search for a fragment's poses among spectators with the learned potential PET-MAD (197 atoms): 916 s on 16 vCPUs (Intel Xeon).", "rev-vdW-DF2 search for a saddle and its ends in our DFT code, with the learned potential PET-MAD choosing the steps (197 atoms): 15,405 s on 16 vCPUs (Intel Xeon).", "r²SCAN+rVV10 single point on a slab in our DFT code, with a search for lower electronic states, 2 runs (189 to 197 atoms): 682 to 1,031 s each on 16 vCPUs (AMD EPYC, Intel Xeon).", "optB88-vdW single point on a slab in our DFT code, with a search for lower electronic states, 2 runs (189 to 197 atoms): 251 to 581 s each on 16 vCPUs (AMD EPYC, Intel Xeon).", "RPBE single point on a slab in our DFT code, with a search for lower electronic states, 2 runs (189 to 197 atoms): 181 to 268 s each on 16 vCPUs (AMD EPYC, Intel Xeon).", "rev-vdW-DF2 single point on a slab in our DFT code, with a search for lower electronic states (189 atoms): 160 s on 16 vCPUs (AMD EPYC).", "rev-vdW-DF2 force constants of an adsorbate by finite differences in our DFT code, 2 runs (197 atoms): 1,522 to 1,747 s each on 16 vCPUs (AMD EPYC)."]}